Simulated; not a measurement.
{"formula": "Mg8AuGa2", "space_group": "C2/m", "property": "Mössbauer parameters", "of": {"nucleus": "197Au"}, "method": {"name": "r²SCAN", "program": "dft", "known_error": "Those of linear gold(I) were 11 to 38% too small, and those of square-planar gold(III) up to 1.9 mm/s off, most of all where the measured one is near zero."}, "notes": ["Spin–orbit coupling is left out, which can move the gradients at and beside Au. In our tests it moved some heavy elements' by next to nothing, and Bi's in Bi₂Se₃ by over half.", "The line was fitted to shifts from −1.47 to +2.45 mm/s, so one outside that range may be further off."], "structure": {"cell": {"a": 15.675, "b": 4.567, "c": 6.715, "beta": 113.22}, "sites": [["Mg", "4i", 0.0969, 0, 0.4422], ["Mg", "4i", 0.165, 0, 0.9354], ["Mg", "4i", 0.3095, 0, 0.7246], ["Mg", "4i", 0.4771, 0, 0.2145], ["Au", "2a", 0, 0, 0], ["Ga", "4i", 0.3215, 0, 0.3223]], "relaxed_in": "r²SCAN", "starting_structure": "a calculated one from the Alexandria database"}, "values": {"sites": {"Au": {"isomer_shift_mm_per_s": null, "quadrupole_splitting_mm_per_s": -0.92, "Vzz_1e21_V_per_m2": -8.63, "asymmetry": 0.03, "Vzz_axis": "along c"}}}, "ground_state": {"method": "r²SCAN", "program": "dft", "energy_above_hull_meV_per_atom": 35, "magnetic_order": "none"}, "notes_on_the_results": {"notes": ["The parameters are for atoms at rest. Velocities are for the γ ray of 77.3 keV. The splitting has the sign of eQVzz, for the ground level's tabulated quadrupole moment Q of +547 mb (Stone, IAEA, INDC(NDS)-0833, 2021).", "At Au the isomer shift comes out as +5.23 mm/s.", "At Au, a coarser mesh of k-points changes the quadrupole splitting by 0.08 mm/s.", "By Löwdin's projections in the DFT code, Au's d orbitals hold 9.81 electrons, and dxy + dx²−y² − (dxz + dyz)/2 − dz² is +0.01, with z along the axis of Vzz. These counts move charge from anions to cations, so they compare only between sites with like neighbours, and to about 0.03 electron. A positive imbalance makes Vzz more positive, but uneven p orbitals, which aren't counted, often outweigh it.", "The isomer shift is against a source in Pt, from the density at the nucleus by a straight line that is fitted to the measured shifts of 12 sites. It misses those by nearly a fifth of their range, so the shift isn't given as a value."]}, "run_times": {"this_property": ["r²SCAN single point with electric field gradients (11 atoms, 960 k-points): 1.9 min on 4 vCPUs (Intel Xeon).", "r²SCAN single point with electric field gradients on a coarser k-mesh as a check (11 atoms, 432 k-points): 58 s on 4 vCPUs (Intel Xeon).", "r²SCAN single point (11 atoms, 432 k-points): 15 s on 16 vCPUs (AMD EPYC).", "Together these used 16 vCPU-minutes."]}}